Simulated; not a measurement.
{"formula": "LiCaAlF6", "space_group": "P-31c", "property": "relaxed structure and ground state", "method": {"name": "HSEsol", "program": "dft", "in_general": "The crystal is relaxed with density functional theory in a plane-wave PAW code, using HSEsol, a hybrid of PBEsol with a quarter of exact exchange at short range, with spin. DFT starts from a learned potential's guess (PET-MAD or PET-OMat) where that lies near the starting structure, and from the starting structure too where the guess goes far. A few collinear magnetic orders are tried wherever a moment survives, and the relaxation keeps the starting symmetry unless such an order lowers it. All this is at 0 K, for perfectly ordered crystals, without zero-point energy, spin–orbit coupling, a Hubbard U or long-range dispersion forces. Here r²SCAN relaxes each crystal first and searches its magnetic orders. HSEsol then relaxes it again on a coarser k-mesh, and its energy is corrected to the usual mesh by the change that r²SCAN shows between the two. In HSE06, where we tested it, that leaves an error of about 2 meV per atom in an insulator, and up to 20 in a metal. Where both functionals give a crystal no moments and a gap of over 0.15 eV, and r²SCAN shows that the coarser mesh displaces its structure, that is corrected in the same way.", "caveats": ["HSEsol keeps HSE06's screening length, which HSE06's authors chose partly by its agreement with 13 solids' measured band gaps, and this crystal may have been among them."]}, "values": {"volume_Å3_per_atom": 11.38, "density_g_per_cm3": 3.05, "formation_energy_eV_per_atom": -3.774, "band_gap_eV": 10.2, "least_direct_gap_eV": 10.25, "magnetic_order": "none"}, "structure": {"cell": {"a": 4.963, "c": 9.605}, "sites": [["Li", "2c", "1/3", "2/3", 0.25], ["Ca", "2b", 0, 0, 0], ["Al", "2d", "2/3", "1/3", 0.25], ["F", "12i", 0.0293, 0.3752, 0.6436]], "relaxed_in": "HSEsol", "starting_structure": "a measured one from the Crystallography Open Database", "before_relaxation": {"space_group": "P-31c", "cell": {"a": 5.007, "c": 9.642}, "sites": [["Li", "2c", "1/3", "2/3", 0.25], ["Ca", "2b", 0, 0, 0], ["Al", "2d", "2/3", "1/3", 0.25], ["F", "12i", 0.0311, 0.3769, 0.6434]]}}, "measured": ["Measured at an unlisted temperature: a = 5.007 Å and c = 9.642 Å (Crystallography Reports 38, 446, 1993; COD 9012618). The relaxed volume is 2.1% smaller. In the measured cell, the relaxed fractional coordinates put every atom within 0.01 Å of its measured place."], "notes_on_the_results": {"notes": ["Relaxed LiCaAlF₆: space group P-31c, 18 atoms in the primitive cell, 11.38 Å³ per atom, 3.05 g/cm³", "Neighbours: Li has 6 F at 1.99 Å [LiF₆ octahedron, angles 77 to 96°]. Ca has 6 F at 2.26 Å [CaF₆ octahedron, angles 87 to 93°]. Al has 6 F at 1.80 Å [AlF₆ octahedron]. F has 1 Al at 1.80 Å, 1 Li at 1.99 Å and 1 Ca at 2.26 Å. The shortest Li–Al distance is 2.87 Å, Li–Ca 3.74 Å and Ca–Al 3.74 Å.", "Formation energy: −3.774 eV per atom, from bcc Li (space group Im-3m), fcc Ca (space group Fm-3m), fcc Al (space group Fm-3m) and F₂ molecules.", "Magnetism: no moments.", "r²SCAN had relaxed the crystal to 11.55 Å³ per atom.", "Band gap (HSEsol): 10.20 eV, indirect, from a point near k = (0.24, 0.19, 0.04) to Γ. The least direct gap is 10.25 eV, at Γ. On this structure r²SCAN's gap is 8.92 eV, and its least direct gap is 8.96 eV. Here k is in the reciprocal axes of the conventional cell."]}, "run_times": {"this_calculation": ["r²SCAN single point, 4 runs (18 atoms): from 7 s (32 k-points) to 15 s (256 k-points) on 4 vCPUs (Intel Xeon), summing to 49 s.", "r²SCAN relaxation (18 atoms, 48 k-points, 5 steps): 11 s on 4 vCPUs (Intel Xeon).", "HSEsol relaxation (18 atoms, 32 k-points, 4 steps): 2.1 min on 16 vCPUs (AMD EPYC).", "r²SCAN single point with band energies, 2 runs (18 atoms, 48 k-points): 9 s (bands at 22 k-points) and 17 s (bands at 55 k-points) on 4 vCPUs (Intel Xeon).", "HSEsol single point with band energies (18 atoms, 32 k-points, bands at 2 k-points): 13 s on 16 vCPUs (AMD EPYC).", "Together these used 43 vCPU-minutes."]}}